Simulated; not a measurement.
{"formula": "DyCoIn5", "space_group": "P4/mmm", "property": "surface energy and work function", "of": {"face": "(1 0 0)", "termination": "half a plane of In, with DyCoIn2 at 2.27 Å beneath it as cut"}, "method": {"name": "r²SCAN on a slab", "program": "our DFT code", "known_error": "In our r²SCAN tests, work functions were 0.2 eV too low on average and up to 0.7 (37 faces of 16 crystals), and five elements' mean surface energies within 21% of measurement; compounds' are untested."}, "notes": ["The slab has no spin, so any moment that Co would take up at the face is left out.", "The surface stress is rough: in our test on one face of a metal, it went from 0.8 to 1.9 N/m with the mesh and the thickness.", "The cut leaves half of one plane on each side, and a face that ends in a whole plane can have very different values.", "The cut breaks 20.7 In–In (2.87 to 3.22 Å), 11.9 Dy–In (3.21 to 3.22 Å) and 5.9 Co–In (2.68 Å) bonds per nm², for the two new faces together.", "The slab is bare and stoichiometric. A learned potential (PET-OMat) chose its cut and starting positions, from which r²SCAN relaxed it. A reconstruction may have been missed, and no other thickness was tried.", "The remaining notes are on the crystal's structure and ground state.", "Dy is calculated as trivalent, with its 4f electrons held in the core, so their moment and levels are left out. Its PAW file is pslibrary's, regenerated with an added f projector that was set by agreement with VASP."], "structure": {"cell": {"a": 4.537, "c": 7.435}, "sites": [["Dy", "1a", 0, 0, 0], ["Co", "1b", 0, 0, 0.5], ["In", "1c", 0.5, 0.5, 0], ["In", "4i", 0, 0.5, 0.3072]], "relaxed_in": "r²SCAN", "starting_structure": "a calculated one from the Materials Project", "slab": {"atoms": 42, "thickness_A": 13.6, "surface_cell": {"a": 4.54, "b": 14.87, "gamma": 90.0}}}, "values": {"surface_energy_J_per_m2": 1.05, "work_function_eV": 4.23, "tensile_surface_stress_averaged_over_directions_N_per_m": 1.9, "outer_atoms_move_out_from_slab_middle_A": {"In": {"least": -0.04, "greatest": 0.06}}}, "ground_state": {"method": "r²SCAN", "program": "our DFT code", "energy_above_hull_meV_per_atom": 0, "magnetic_order_without_4f_moments": "none"}, "notes_on_the_results": {"notes": ["Another cut of this face gives 0.99 J/m², as the mean of its two sides."]}, "run_times": {"this_property": ["The learned potential PET-OMat, first guess at the structure, which DFT may not use (7 atoms): 11 s on 4 vCPUs (AMD EPYC).", "The learned potential PET-OMat, screening and relaxations of candidate slabs, 3 runs (at most 112 atoms): from 41 s (1 face) to 4.3 min (13 faces) on 16 vCPUs, summing to 5.8 min.", "Our DFT code, r²SCAN relaxation in a fixed cell, 4 runs (cell with vacuum): from 28 s (14 atoms, 64 k-points, 4 steps) to 1.7 min (42 atoms, 24 k-points, 6 steps) on 16 vCPUs (Intel Xeon), summing to 4.7 min.", "Our DFT code, r²SCAN single point, 4 runs: from 32 s (14 atoms, 720 k-points) to 84 s (42 atoms, 48 k-points, cell with vacuum) on 16 vCPUs (Intel Xeon), summing to 3.9 min.", "Our DFT code, r²SCAN single point, 4 runs: from 32 s (7 atoms, 1,296 k-points) to 78 s (7 atoms, 1,458 k-points) on 4 vCPUs (Intel Xeon), summing to 3.9 min.", "Together these used 4.1 vCPU-hours.", "These runs were for 4 cuts of its faces together."]}}